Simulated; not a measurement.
{"stack_from_the_bottom_up": "NiSi(010) | about 5 Å of melt-quenched TiN | NiSi(010)", "subject": "The electrical resistance and the adhesion of a thin melt-quenched film between two conductors, as at the floor of a via in a chip's wiring.", "series": ["Conductors on both sides of about 5 Å of melt-quenched TiN (what changes is the conductor)", "Films of melt-quenched TiN between two crystals of NiSi(010) (what changes is the film's thickness)"], "method": {"structure": "Plane-wave PAW r²SCAN in our DFT code, at 0 K, with a smooth cutoff centred on 510 eV and no spin–orbit coupling. The slab has 206 atoms and 85 Å², with vacuum beyond it and a dipole correction. Its crystals share one plane lattice, at which each bulk was relaxed along the normal. Each lead's outer planes keep that bulk's spacing, and the upper ones move as one block. The rest was relaxed with 10 k-points in the plane and 0.2 eV of Gaussian smearing, without spin.", "search": "The film's atoms were placed at random and heated to 4750 K between frozen leads, at a chosen density, on the learned potential PET-MAD-XS. It was cooled at once or within up to 7 ps (with every mass set to 40 u), and then briefly warmed to 700 K with the leads and its thickness free. Of 45 such quenches, PET-MAD picked the lowest that kept both leads whole and were nowhere much ordered, or else the least ordered. r²SCAN relaxed 3, which can order one further, and its lowest is given. So they're small samples of a very fast quench, chosen against order, and neither the film's lowest form nor a deposited film.", "resistance": "Landauer transmission at zero bias between two semi-infinite perfect crystals, from plane-wave PAW DFT in our DFT code, in r²SCAN, PBEsol and LAK (the meta-GGA of Lebeda, Aschebrock and Kümmel), all on one structure. The junction's potential comes from a slab of 350 atoms, with about 15 Å or more of each crystal, k-points that span 38 Å or more, a Gaussian smearing of 0.1 eV and no search for lower electronic states. Each crystal's potential comes from a bulk run of its own. The plane waves fade out smoothly around 510 eV in r²SCAN, 480 eV in PBEsol and 570 eV in LAK. The conductance per area, G, is averaged over the electrons' energies at 300 K, with the atoms at rest, and is summed over 58 inequivalent k-points in r²SCAN, on a fixed mesh of 14×8. With G₁ and G₂ the perfect crystals' ballistic conductances, the specific resistance is 1/G − (1/G₁ + 1/G₂)/2, a formula that takes the arriving electrons' directions to be randomised. 1 fΩ m² is 10⁻¹⁵ Ω m².", "adhesion": "The stack is parted at the weakest rigid cut that was found, which may run through the film, along one of its faces or just inside a lead. The rigid work of separation leaves each half's atoms as they were. The potentials ranked 84 partings, and r²SCAN their best 2. The relaxed work is the same cut's, and is lowered by any energy that the quenched film frees by rearranging, so that cut or another may relax to much less. The whole film is also parted rigidly from each lead, which strips off any of its light atoms that have bonded to that lead, and can leave one with no neighbour. Each half keeps the stack's plane lattice, and for the relaxed work was shaken and relaxed by r²SCAN, with no search for reconstructions. The energies are single points with 20 k-points and 0.15 eV of smearing, extrapolated to none, each with a search for lower electronic states, which tries other magnetic orders in r²SCAN only. PBEsol and RPBE use r²SCAN's structures, scaled evenly to their own mean volume of the two leads."}, "checks_and_errors": {"resistance": "This method missed its lab check. On sharp joins of 27 pairs of elemental metals, the main method differed from the resistances measured in cold, mostly sputtered multilayers by a factor of 1.8 on average, with 16 too high, and several off by over threefold. A magnet counted by a quarter of the sum of its two spins' resistances. Without the 4 pairs that mix most in those samples the mean factor was 1.6. Where two pairs' measurements differ by over 75%, it ordered them rightly 83% of the time. Through a layer of h-BN it was many orders of magnitude under the one measurement, whose transferred sheet may not have been in clean contact. We found no usable measurement for a conducting liner, a residue or a compound's join. As a second code, SIESTA with TBtrans repeated 88 of our smaller junctions in PBEsol, on the same structures and by the same formula. Of those, 53 had a liner or residue, and 81 were drawn at random. It gave no result on 2 more. It hadn't finished 2 more. Our DFT code's whole resistance differed from SIESTA's by a median 1.9%, and by at most 17%.", "adhesion": "Works of adhesion missed our lab check, on 12 similar pairs, nearly all with Cu. Clean cells at 0 K differed from the measurements, most of which were made hot, by 99% of their size on average (10 too high).", "our_tests_of_these_stacks": "In 12 stacks without a quenched film, longer leads with refined k-points moved the resistance by under 4%, but by 9% through graphene, and in eight denser k-points moved the work by under 1%. The other samples show how much the arrangement matters. No wider repeat or slower quench was tried.", "limits": "Each sample is one small periodic patch, whose atoms are at rest. Semilocal functionals can make an oxide or a nitride conduct too well."}, "layers_in_r²SCAN": {"lower NiSi": {"crystal": "MnP type", "axes_of_its_indices_A": [5.1, 3.3, 5.6], "surface_cells": 3, "principal_strains_in_the_plane_percent": [0.0, 0.0], "strain_along_the_normal_percent": 0.0}, "TiN": {"atoms": {"Ti": 19, "N": 19}, "atoms_per_nm2": 44.5, "range_of_their_heights_A": 4.04}, "upper NiSi": {"crystal": "MnP type", "axes_of_its_indices_A": [5.1, 3.3, 5.6], "surface_cells": 3, "principal_strains_in_the_plane_percent": [0.0, 0.0], "strain_along_the_normal_percent": 0.0, "least_angle_between_its_closest_rows_and_those_of_the_crystal_below_deg": 0}}, "resistance": {"by_method": {"r²SCAN": {"specific_resistance_fOhm_m2": 4.32, "conductance_per_fOhm_m2": 0.1644, "perfect_crystal's_ballistic_conductance_per_fOhm_m2": 0.567, "percent_of_channels_reflected": 71.0, "change_in_the_resistance_on_every_other_k_point_percent": -0.6}, "PBEsol": {"specific_resistance_fOhm_m2": 4.06, "conductance_per_fOhm_m2": 0.1726, "perfect_crystal's_ballistic_conductance_per_fOhm_m2": 0.576, "percent_of_channels_reflected": 70.0, "change_in_the_resistance_on_every_other_k_point_percent": 0.1}, "LAK": {"specific_resistance_fOhm_m2": 4.43, "conductance_per_fOhm_m2": 0.1612, "perfect_crystal's_ballistic_conductance_per_fOhm_m2": 0.563, "percent_of_channels_reflected": 71.3, "change_in_the_resistance_on_every_other_k_point_percent": -0.9}}, "range_across_methods_as_percent_of_their_mean": 8.6, "what_it_adds_to_a_via_of_10_by_10_nm_in_r²SCAN_ohm": 43.2}, "adhesion": {"the weakest cut": {"rigid_work_of_separation_J_m2": {"r²SCAN": 3.25, "PBEsol": 3.46, "RPBE": 2.58}, "relaxed_work_of_separation_J_m2": {"r²SCAN": 1.92, "PBEsol": 2.12, "RPBE": 1.29}, "where": "The cut parts the whole film cleanly from the upper lead.", "work_functions_of_the_relaxed_faces_in_r²SCAN_eV": {"lower half": 3.72, "upper half": 4.83}}, "lower NiSi | TiN": {"rigid_work_of_parting_the_whole_film_from_that_lead_J_m2": {"r²SCAN": 3.33, "PBEsol": 3.54, "RPBE": 2.68}}, "TiN | upper NiSi": {"rigid_work_of_parting_the_whole_film_from_that_lead_J_m2": {"r²SCAN": 3.25, "PBEsol": 3.46, "RPBE": 2.58}}}, "other_samples": [{"r²SCAN_energy_over_the_given_form_J_m2": 0.058, "r²SCAN_specific_resistance_fOhm_m2": 4.77, "r²SCAN_rigid_work_of_separation_J_m2": 3.05, "r²SCAN_relaxed_work_of_separation_J_m2": 1.92, "notes": ["The film is disordered, apart from any layering.", "The cut parts the whole film cleanly from the lower lead.", "As the halves relaxed, 19 of the film's 38 atoms moved by over 0.5 Å, and the furthest went 1.9 Å."]}, {"r²SCAN_energy_over_the_given_form_J_m2": 0.301, "r²SCAN_specific_resistance_fOhm_m2": 4.07, "r²SCAN_rigid_work_of_separation_J_m2": 3.46, "r²SCAN_relaxed_work_of_separation_J_m2": 2.33, "notes": ["The film is disordered, apart from any layering.", "The cut leaves the film whole, and tears 1 Si from the lower lead.", "As the halves relaxed, 21 of the film's 38 atoms moved by over 0.5 Å, and the furthest went 2.0 Å.", "On parting, 2 Si + 1 Ni of the leads moved by over 1 Å (up to 1.5), and the relaxed work includes whatever that rebuilding gains."]}], "with_copper_for_comparison": {"Cu(111) | about 5 Å of melt-quenched TiN | Cu(111)": {"specific_resistance_fOhm_m2": {"r²SCAN": 2.39, "PBEsol": 2.23, "LAK": 2.48}, "rigid_work_of_separation_J_m2": {"r²SCAN": 1.71, "PBEsol": 1.89, "RPBE": 1.11}, "notes": ["The cut parts the whole film cleanly from the upper lead."]}}, "bonds_and_charges_in_r²SCAN": {"TiN": {"its_atoms": {"N": {"atoms": 19, "mean_bader_charge_e": -1.74}, "Ti": {"atoms": 19, "mean_bader_charge_e": 1.71}}, "their_neighbours": {"N-N": {"shortest_A": 2.49}, "N-Si": {"shortest_A": 1.74, "within_2.18_A": {"for_each_atom": 0.3, "mean_A": 1.77}}, "N-Ti": {"shortest_A": 1.84, "within_2.59_A": {"for_each_atom": 4.2, "mean_A": 2.1}}, "N-Ni": {"shortest_A": 1.94, "within_2.41_A": {"for_each_atom": 0.3, "mean_A": 2.01}}, "Ti-N": {"shortest_A": 1.84, "within_2.59_A": {"for_each_atom": 4.2, "mean_A": 2.1}}, "Ti-Si": {"shortest_A": 2.47, "within_3.07_A": {"for_each_atom": 1.3, "mean_A": 2.78}}, "Ti-Ti": {"shortest_A": 2.62, "within_3.48_A": {"for_each_atom": 6.8, "mean_A": 3.04}}, "Ti-Ni": {"shortest_A": 2.4, "within_3.3_A": {"for_each_atom": 1.5, "mean_A": 2.82}}}, "the_leads'_atoms_that_it_touches_beyond_that_range": {"Si": {"atoms": 13, "mean_bader_charge_e": 0.58}, "Ni": {"atoms": 13, "mean_bader_charge_e": -0.58}}}, "the leads' deeper relaxed planes": {"lower NiSi": {"Si": {"atoms": 18, "mean_bader_charge_e": 0.56}, "Ni": {"atoms": 18, "mean_bader_charge_e": -0.55}}, "upper NiSi": {"Ni": {"atoms": 17, "mean_bader_charge_e": -0.55}, "Si": {"atoms": 17, "mean_bader_charge_e": 0.57}}}, "net_bader_charge_e_per_nm2": {"lower NiSi": 0.4, "TiN": -0.7, "upper NiSi": 0.3}}, "notes": ["The film is disordered, apart from any layering: in its most ordered slice of 16 heavy atoms, the strongest Bragg peak off the normal has 0.78 of a lattice's amplitude, against 0.63 for random places.", "Of its 19 N atoms, the lower lead bonds to 6 and the upper to 6. So its formula is only what was put in, and its own metal has less N to itself than in bulk TiN.", "As the halves relaxed, 17 of the film's 38 atoms moved by over 0.5 Å, and the furthest went 1.4 Å.", "r²SCAN found moments of up to 0.3 μB in the lower half and 0.9 μB in the rigid lower half, counting the slab's far faces.", "RPBE found moments of up to 0.5 μB in the rigid lower half, counting the slab's far faces."], "structure": {"about": "The relaxed slab. Its first 36 atoms and its next 36 are perfect crystal, which the lower and the upper lead continue.", "cell_A": [[7.5598, 0.0, 0.0], [-2.807, 11.2978, 0.0], [0.0, 0.0, 40.0]], "atoms_A": [["Si", 5.684, 3.922, 9.844], ["Si", 2.228, 7.688, 9.844], ["Si", 1.579, 0.156, 9.844], ["Si", 6.043, 0.783, 9.844], ["Si", 2.587, 4.549, 9.844], ["Si", -0.868, 8.315, 9.844], ["Ni", 2.607, 2.285, 9.844], ["Ni", -0.849, 6.051, 9.844], ["Ni", 3.255, 9.817, 9.844], ["Ni", 1.026, 11.24, 9.844], ["Ni", 0.377, 3.708, 9.844], ["Ni", 4.482, 7.474, 9.844], ["Si", 4.124, 1.502, 8.172], ["Si", 0.668, 5.268, 8.172], ["Si", 4.772, 9.034, 8.172], ["Si", 1.676, 9.662, 8.172], ["Si", 1.027, 2.13, 8.172], ["Si", 5.132, 5.896, 8.172], ["Ni", 6.333, 2.343, 8.172], ["Ni", 2.878, 6.109, 8.172], ["Ni", -0.578, 9.875, 8.172], ["Ni", 0.0, 0.0, 8.172], ["Ni", 4.104, 3.766, 8.172], ["Ni", 0.649, 7.532, 8.172], ["Si", 5.684, 3.922, 6.5], ["Si", 2.228, 7.688, 6.5], ["Si", 1.579, 0.156, 6.5], ["Si", 6.043, 0.783, 6.5], ["Si", 2.587, 4.549, 6.5], ["Si", -0.868, 8.315, 6.5], ["Ni", 2.607, 2.285, 6.5], ["Ni", -0.849, 6.051, 6.5], ["Ni", 3.255, 9.817, 6.5], ["Ni", 1.026, 11.24, 6.5], ["Ni", 0.377, 3.708, 6.5], ["Ni", 4.482, 7.474, 6.5], ["Ni", 6.657, 0.957, 29.925], ["Ni", -0.254, 8.488, 29.925], ["Ni", 3.202, 4.723, 29.925], ["Ni", 5.077, 9.911, 29.925], ["Ni", 0.972, 6.145, 29.925], ["Ni", 4.428, 2.379, 29.925], ["Si", 2.174, 2.593, 29.925], ["Si", 2.823, 10.125, 29.925], ["Si", -1.281, 6.359, 29.925], ["Si", -0.273, 10.752, 29.925], ["Si", 3.182, 6.986, 29.925], ["Si", 6.638, 3.22, 29.925], ["Ni", 2.824, 1.014, 31.597], ["Ni", 3.473, 8.546, 31.597], ["Ni", -0.631, 4.78, 31.597], ["Ni", 1.244, 9.969, 31.597], ["Ni", 4.699, 6.203, 31.597], ["Ni", 0.595, 2.437, 31.597], ["Si", 0.614, 0.174, 31.597], ["Si", 1.263, 7.706, 31.597], ["Si", 4.719, 3.94, 31.597], ["Si", -1.833, 8.333, 31.597], ["Si", 1.622, 4.567, 31.597], ["Si", 5.078, 0.801, 31.597], ["Ni", 6.657, 0.957, 33.269], ["Ni", -0.254, 8.488, 33.269], ["Ni", 3.202, 4.723, 33.269], ["Ni", 5.077, 9.911, 33.269], ["Ni", 0.972, 6.145, 33.269], ["Ni", 4.428, 2.379, 33.269], ["Si", 2.174, 2.593, 33.269], ["Si", 2.823, 10.125, 33.269], ["Si", -1.281, 6.359, 33.269], ["Si", -0.273, 10.752, 33.269], ["Si", 3.182, 6.986, 33.269], ["Si", 6.638, 3.22, 33.269], ["Si", 5.678, 3.926, 16.256], ["Si", 2.225, 7.7, 16.538], ["Si", -1.125, 11.192, 16.637], ["Si", 6.104, 0.84, 16.502], ["Si", 2.678, 4.432, 16.481], ["Si", -1.006, 8.219, 16.438], ["Ni", 2.596, 2.097, 16.58], ["Ni", -0.906, 5.975, 16.464], ["Ni", 3.156, 9.808, 16.648], ["Ni", 1.114, 11.22, 16.351], ["Ni", 0.429, 3.712, 16.292], ["Ni", 4.43, 7.463, 16.29], ["Si", 4.123, 1.536, 14.846], ["Si", 0.654, 5.332, 14.852], ["Si", 4.722, 9.147, 14.892], ["Si", 1.716, 9.613, 14.884], ["Si", 1.11, 2.098, 14.87], ["Si", 5.117, 5.868, 14.805], ["Ni", 6.369, 2.326, 14.763], ["Ni", 2.837, 6.103, 14.874], ["Ni", -0.573, 9.86, 14.835], ["Ni", 0.033, 0.045, 14.951], ["Ni", 4.065, 3.749, 14.708], ["Ni", 0.623, 7.548, 14.844], ["Si", 5.708, 3.945, 13.129], ["Si", 2.205, 7.692, 13.183], ["Si", 1.575, 0.162, 13.207], ["Si", 6.059, 0.744, 13.172], ["Si", 2.554, 4.565, 13.158], ["Si", -0.881, 8.319, 13.178], ["Ni", 2.614, 2.281, 13.115], ["Ni", -0.853, 6.061, 13.115], ["Ni", 3.259, 9.798, 13.147], ["Ni", 1.042, 11.22, 13.241], ["Ni", 0.396, 3.709, 13.206], ["Ni", 4.467, 7.495, 13.252], ["Si", 4.134, 1.472, 11.526], ["Si", 0.67, 5.261, 11.51], ["Si", 4.773, 9.016, 11.525], ["Si", 1.657, 9.668, 11.508], ["Si", 1.016, 2.119, 11.503], ["Si", 5.104, 5.918, 11.5], ["Ni", 6.335, 2.336, 11.522], ["Ni", 2.865, 6.122, 11.509], ["Ni", -0.589, 9.88, 11.522], ["Ni", 0.003, -0.005, 11.501], ["Ni", 4.104, 3.764, 11.499], ["Ni", 0.642, 7.536, 11.498], ["Ni", 4.781, 0.302, 22.659], ["Ni", -0.233, 8.471, 23.502], ["Ni", 2.842, 4.255, 22.935], ["Ni", -2.393, 9.926, 23.327], ["Ni", 0.999, 6.059, 23.3], ["Ni", 4.304, 2.397, 23.624], ["Si", 2.023, 2.196, 23.426], ["Si", 2.872, 9.624, 23.042], ["Si", -1.245, 6.398, 23.267], ["Si", -0.285, 10.873, 23.238], ["Si", 3.252, 6.537, 23.31], ["Si", 6.447, 3.142, 23.53], ["Ni", 2.858, 0.948, 25.132], ["Ni", 3.491, 8.491, 24.879], ["Ni", -0.691, 4.808, 24.923], ["Ni", 1.339, 9.964, 24.778], ["Ni", 4.753, 6.3, 25.04], ["Ni", 0.466, 2.412, 25.009], ["Si", 0.618, 0.172, 24.933], ["Si", 1.359, 7.642, 24.834], ["Si", 4.429, 4.176, 24.807], ["Si", -1.853, 8.365, 24.961], ["Si", 1.574, 4.504, 24.845], ["Si", 5.162, 0.77, 24.896], ["Ni", 6.648, 0.938, 26.589], ["Ni", -0.198, 8.451, 26.534], ["Ni", 3.164, 4.741, 26.631], ["Ni", 5.064, 9.89, 26.63], ["Ni", 1.002, 6.134, 26.572], ["Ni", 4.427, 2.413, 26.491], ["Si", 2.154, 2.639, 26.59], ["Si", 2.804, 10.1, 26.549], ["Si", -1.233, 6.366, 26.644], ["Si", -0.265, 10.663, 26.622], ["Si", 3.179, 7.004, 26.608], ["Si", 6.582, 3.242, 26.615], ["Ni", 2.813, 1.013, 28.224], ["Ni", 3.475, 8.554, 28.272], ["Ni", -0.635, 4.781, 28.282], ["Ni", 1.25, 9.962, 28.27], ["Ni", 4.695, 6.202, 28.272], ["Ni", 0.581, 2.441, 28.264], ["Si", 0.609, 0.174, 28.259], ["Si", 1.26, 7.703, 28.25], ["Si", 4.701, 3.92, 28.23], ["Si", -1.812, 8.329, 28.245], ["Si", 1.603, 4.568, 28.28], ["Si", 5.063, 0.816, 28.234], ["N", 4.187, 7.199, 19.599], ["N", 5.571, 6.229, 21.69], ["N", 0.671, 10.72, 19.94], ["Ti", 2.951, 1.24, 21.104], ["Ti", -0.016, 1.059, 22.113], ["Ti", 3.684, 5.529, 20.854], ["Ti", 5.073, 3.012, 21.21], ["N", 0.884, 3.605, 19.01], ["N", -1.61, 10.672, 18.251], ["Ti", 2.992, 3.536, 18.928], ["Ti", 0.563, 9.268, 21.382], ["Ti", 1.004, 5.541, 18.337], ["N", -1.024, 8.587, 20.123], ["N", 2.929, 3.546, 21.037], ["Ti", 6.434, 3.654, 18.587], ["N", 3.115, 9.857, 18.651], ["N", 1.339, 5.941, 20.407], ["N", -0.899, 5.815, 18.505], ["Ti", 2.267, 7.629, 19.835], ["Ti", 0.848, 1.581, 18.628], ["N", 4.598, 10.369, 21.528], ["N", -0.624, 3.148, 21.847], ["Ti", -0.677, 6.686, 20.326], ["Ti", 0.392, 9.382, 18.404], ["N", 2.518, 8.763, 21.488], ["N", 1.001, 1.281, 20.486], ["Ti", 2.876, 10.475, 20.456], ["Ti", 4.566, 0.751, 18.689], ["Ti", 1.02, 3.958, 20.972], ["Ti", 4.676, 5.814, 18.247], ["N", 6.397, 1.594, 18.09], ["N", 2.955, 1.747, 18.507], ["Ti", -1.493, 10.583, 20.204], ["N", 4.81, 4.263, 19.576], ["Ti", 4.647, 8.201, 21.398], ["Ti", 4.811, 8.853, 18.501], ["N", 1.407, 7.571, 18.073], ["N", 5.138, 1.14, 20.817]]}, "run_times": ["r²SCAN relaxation of a bulk crystal, in our DFT code (8 atoms): 35 s on 8 vCPUs (AMD EPYC).", "r²SCAN relaxation of the bulk crystals on their common plane lattice, in our DFT code (8 atoms): 36 s on 16 vCPUs (AMD EPYC).", "melting and quenching of the film with the learned potentials PET-MAD-XS and PET-MAD (206 atoms): 1,726 s on 16 vCPUs (AMD EPYC).", "r²SCAN relaxation of the stack, in our DFT code, 3 runs (206 atoms): 39 to 151 s each on one H100.", "r²SCAN single point, in our DFT code, 7 runs (122 to 206 atoms): 96 to 194 s each on one H100.", "search for the weakest rigid cut with the learned potentials PET-MAD-XS and PET-MAD, 3 runs (206 atoms): 129 to 149 s each on 16 vCPUs (AMD EPYC, Intel Xeon).", "r²SCAN single point, in our DFT code, 9 runs (72 to 84 atoms): 670 to 1,784 s each on 16 vCPUs (AMD EPYC, Intel Xeon).", "r²SCAN relaxation of one of the parted halves, in our DFT code, 4 runs (122 to 123 atoms): 935 to 1,247 s each on 32 vCPUs (AMD EPYC 9755, Intel Xeon).", "r²SCAN single point, in our DFT code, 8 runs (83 to 134 atoms): 1,128 to 6,897 s each on 32 vCPUs (AMD EPYC, AMD EPYC 9755, Intel Xeon).", "PBEsol relaxation of a bulk crystal, in our DFT code (8 atoms): 32 s on 16 vCPUs (AMD EPYC).", "PBEsol single point, in our DFT code, 3 runs (122 atoms): 419 to 1,167 s each on 32 vCPUs (Intel Xeon).", "RPBE relaxation of a bulk crystal, in our DFT code (8 atoms): 27 s on 16 vCPUs (AMD EPYC).", "RPBE single point, in our DFT code, 3 runs (122 atoms): 474 to 1,454 s each on 32 vCPUs (AMD EPYC, AMD EPYC 9755, Intel Xeon).", "r²SCAN relaxation of one of the parted halves, in our DFT code, 3 runs (83 to 84 atoms): 177 to 434 s each on 16 vCPUs (Intel Xeon).", "PBEsol single point, in our DFT code, 3 runs (84 atoms): 374 to 968 s each on 16 vCPUs (AMD EPYC, Intel Xeon).", "RPBE single point, in our DFT code, 3 runs (84 atoms): 693 to 1,128 s each on 16 vCPUs (Intel Xeon).", "PBEsol single point, in our DFT code (206 atoms): 1,876 s on 60 vCPUs (Intel Xeon).", "RPBE single point, in our DFT code (206 atoms): 970 s on 60 vCPUs (Intel Xeon).", "r²SCAN transmission in our DFT code, 3 runs (350 atoms): 143 to 246 s each on one H100.", "PBEsol transmission in our DFT code (350 atoms): 121 s on one H100.", "LAK transmission in our DFT code (350 atoms): 240 s on one H100.", "r²SCAN single point, in our DFT code, in which at least one calculation stopped for want of memory: 1,459 s on 16 vCPUs (Intel Xeon)."]}